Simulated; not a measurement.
{"material": "amorphous Hf₆₂Ti₂₀La₁₀Nb₈ oxide", "family": "optical oxide films and glasses", "design": {"base": "Hf", "second": "La", "second_percent": 10, "third": "Ti", "third_percent": 20, "fourth": "Nb", "fourth_percent": 8}, "nominal_atomic_percent": {"Hf": 20.74, "La": 3.34, "Nb": 2.68, "O": 66.56, "Ti": 6.69}, "method": "One cell of this glass, which learned potentials quenched from the melt and DFT then relaxed. One cell's values scatter about the glass's. Springs kept the hot anions from pairing. So fast a quench leaves more disorder than a real glass has, and the composition may really crystallise or unmix. VASP then calculated the cells in r²SCAN+rVV10 at one k-point, without spin. A cell counts as relaxed if no force is over 0.15 eV/Å. A learned potential proposes how the ions follow a strain or a field, and directions in which it slides are pinned. That can leave one cell's modulus a fifth too high. The moduli are Voigt's averages, an upper bound. Neighbours are counted within 1.32 times the cation's usual distance to its three nearest anions, and their means are over the cations. The mean bond length averages each kind of bond's median. The formation energy is from the elements' crystals and molecules, whose runs had their own cutoff and k-meshes, with no correction. The electrons' responses are plain r²SCAN's. The spectrum is of independent electrons on a finer mesh, with the empty bands raised by HSE06's shift. Tauc's line is fitted where α is 30,000 to 200,000 per cm, and no gap is given where it ends well below the cells' lowest transitions. The index is at 633 nm, from ε∞ in a finite field, with that spectrum's dispersion.", "check_against_measurements": {"summary": "Against measurements on dense films and bulk glasses of oxides and oxynitrides, this method's mean error, and its root-mean-square error in a change, were: density 1% low and 5% (45 cases); Young's modulus 18% low and 21% (29 cases); index 1% high and 3% (34 cases); dielectric constant κ 3% low and 37% (76 cases); Tauc gap 13% low and 23% (31 cases, and 1 with no value). Over amorphous materials of all sorts, they were 1% high and 2% for 50 bond lengths, and 1% high and 13% for 53 coordination numbers. No formation energy or thermal conductivity was compared.", "properties": {"density": {"bar": "met", "least_change_taken_as_resolved": "12%"}, "Young's modulus": {"bar": "missed, with an error in a change of 21% (23% among films), against a bar of 11% and 64% for predicting no change", "least_change_taken_as_resolved": "26%"}, "refractive index": {"bar": "missed, with an error in a change of 4.1% among films, against a bar of 3.5% and 19% for predicting no change", "least_change_taken_as_resolved": "7%"}, "dielectric constant κ": {"bar": "missed, with an error in a change of 37% (45% among films), against a bar of 15% and 90% for predicting no change", "least_change_taken_as_resolved": "57%"}, "Tauc gap": {"bar": "missed, with an error in a change of 23%, against a bar of 9% and 39% for predicting no change", "least_change_taken_as_resolved": "26%"}, "mean bond length": {"bar": "missed, with an error in a change of 2.7% among films, against a bar of 2% and 22% for predicting no change", "least_change_taken_as_resolved": "4%"}, "mean coordination number": {"bar": "missed, with an error in a change of 13% (15% among films), against a bar of 10% and 69% for predicting no change", "least_change_taken_as_resolved": "17%"}}}, "atoms_in_the_cell": {"Hf": 21, "La": 3, "Nb": 3, "O": 66, "Ti": 6}, "density_g_per_cm3": 7.856, "youngs_modulus_gpa": 145.542, "mean_coordination": 6.485, "mean_bond_length_angstrom": 2.114, "formation_energy_ev_per_atom": -3.614, "static_dielectric_constant": 20.476, "refractive_index": 2.165, "tauc_gap_ev": 4.417, "bulk_modulus_gpa": 140.655, "shear_modulus_gpa": 54.817, "electronic_dielectric_constant": 4.519, "hse06_gap_between_levels_at_gamma_ev": 4.671, "failures": [], "structure_from_the_learned_potential": {"cubic_cell_side_angstrom": 10.715, "positions_angstrom": {"Hf": [[2.093, 5.608, 4.091], [6.201, 6.652, 9.035], [6.121, 3.843, 7.164], [8.216, 2.65, 4.863], [0.309, 9.571, 2.658], [4.38, 1.874, 9.109], [1.953, 3.19, 6.693], [6.922, 7.578, 1.145], [9.54, 6.103, 3.554], [3.006, 4.89, 9.219], [9.129, 4.337, 8.159], [1.147, 8.541, 5.587], [0.404, 3.092, 2.966], [4.08, 8.334, 3.498], [3.949, 6.807, 6.555], [3.056, 0.574, 4.313], [0.95, 10.227, 10.28], [5.895, 0.353, 2.363], [3.176, 2.18, 1.311], [4.224, 9.722, 10.699], [4.612, 3.542, 4.021]], "La": [[1.052, 6.779, 0.768], [7.595, 4.076, 0.908], [6.576, 10.434, 7.282]], "Nb": [[10.095, 0.908, 7.759], [9.18, 8.194, 8.641], [3.002, 9.932, 7.765]], "O": [[7.209, 8.007, 7.699], [10.423, 9.751, 4.836], [7.102, 4.699, 8.846], [5.96, 5.786, 0.28], [4.74, 10.556, 8.85], [2.331, 10.262, 5.982], [4.394, 1.744, 2.953], [8.089, 3.863, 6.488], [7.366, 1.583, 1.346], [7.954, 7.441, 10.056], [9.089, 2.339, 8.385], [1.29, 6.088, 9.215], [5.719, 4.287, 2.451], [10.404, 8.528, 9.978], [3.0, 1.227, 7.801], [9.5, 6.306, 8.292], [9.791, 1.626, 3.732], [1.566, 3.367, 8.939], [6.803, 9.433, 1.764], [10.704, 1.251, 9.699], [9.734, 2.687, 1.384], [2.085, 9.454, 3.704], [1.813, 1.492, 2.899], [4.982, 0.959, 0.472], [0.49, 1.814, 6.583], [4.452, 8.858, 7.071], [4.136, 3.644, 7.864], [3.935, 3.34, 10.488], [5.321, 7.131, 2.351], [3.203, 4.183, 2.614], [0.465, 6.608, 4.982], [6.119, 2.011, 8.087], [10.416, 7.715, 2.591], [2.83, 7.443, 4.938], [3.959, 5.146, 5.013], [8.218, 6.553, 4.99], [2.561, 0.766, 10.711], [1.41, 3.23, 1.002], [10.421, 0.131, 1.163], [9.109, 4.066, 3.721], [4.182, 9.705, 1.954], [2.137, 7.865, 7.26], [8.222, 6.2, 1.983], [1.533, 9.015, 1.128], [2.915, 6.754, 2.566], [3.349, 2.311, 5.339], [9.764, 4.318, 10.148], [2.67, 9.135, 9.53], [3.208, 5.793, 0.29], [6.18, 3.08, 5.221], [8.951, 10.01, 2.865], [0.105, 4.538, 7.084], [0.873, 10.316, 8.164], [4.241, 6.404, 8.61], [5.957, 5.961, 6.876], [5.36, 7.559, 4.979], [8.801, 10.091, 8.197], [1.304, 3.78, 4.738], [8.627, 0.996, 6.117], [2.391, 5.331, 6.996], [5.522, 8.257, 10.301], [7.326, 1.021, 3.824], [7.528, 9.234, 5.393], [4.773, 10.238, 4.264], [10.408, 8.076, 7.086], [0.528, 5.181, 2.667]], "Ti": [[0.269, 2.971, 10.316], [6.956, 7.408, 5.826], [8.695, 10.394, 4.638], [0.682, 6.31, 7.519], [4.4, 5.595, 1.67], [8.971, 1.068, 2.024]]}}, "structure_relaxed_by_dft": {"cubic_cell_side_angstrom": 10.694, "positions_angstrom": {"Hf": [[2.073, 5.6, 4.081], [6.182, 6.641, 9.018], [6.104, 3.841, 7.15], [8.167, 2.641, 4.852], [0.298, 9.543, 2.647], [4.389, 1.862, 9.094], [1.948, 3.193, 6.674], [6.905, 7.599, 1.124], [9.517, 6.087, 3.568], [2.997, 4.876, 9.194], [9.099, 4.351, 8.162], [1.138, 8.543, 5.583], [0.403, 3.086, 2.927], [4.055, 8.315, 3.493], [3.934, 6.782, 6.536], [3.033, 0.557, 4.295], [0.978, 10.164, 10.246], [5.883, 0.373, 2.427], [3.173, 2.181, 1.295], [4.243, 9.732, 0.016], [4.556, 3.528, 4.026]], "La": [[1.049, 6.746, 0.762], [7.62, 4.108, 0.984], [6.558, 10.423, 7.232]], "Nb": [[10.111, 0.903, 7.758], [9.152, 8.202, 8.616], [3.033, 9.891, 7.754]], "O": [[7.189, 7.991, 7.684], [10.417, 9.77, 4.801], [7.085, 4.695, 8.825], [5.968, 5.782, 0.289], [4.756, 10.524, 8.846], [2.351, 10.224, 5.966], [4.362, 1.736, 2.957], [8.087, 3.792, 6.5], [7.338, 1.657, 1.486], [7.941, 7.443, 10.033], [9.174, 2.367, 8.474], [1.281, 6.06, 9.189], [5.676, 4.296, 2.455], [10.405, 8.491, 9.95], [3.017, 1.191, 7.783], [9.474, 6.31, 8.258], [9.725, 1.617, 3.664], [1.576, 3.346, 8.886], [6.762, 9.485, 1.655], [0.08, 1.216, 9.664], [9.737, 2.658, 1.315], [2.069, 9.429, 3.693], [1.782, 1.488, 2.878], [4.996, 0.991, 0.489], [0.507, 1.795, 6.561], [4.473, 8.829, 7.045], [4.126, 3.621, 7.84], [3.924, 3.334, 10.457], [5.304, 7.155, 2.32], [3.163, 4.162, 2.613], [0.448, 6.598, 4.973], [6.129, 1.997, 8.056], [10.38, 7.697, 2.594], [2.809, 7.437, 4.936], [3.921, 5.137, 5.013], [8.197, 6.478, 5.018], [2.605, 0.73, 10.686], [1.406, 3.22, 0.958], [10.407, 0.089, 1.115], [9.049, 4.047, 3.648], [4.159, 9.731, 1.994], [2.128, 7.842, 7.251], [8.195, 6.235, 2.006], [1.552, 8.976, 1.139], [2.915, 6.731, 2.569], [3.328, 2.298, 5.326], [9.775, 4.377, 10.148], [2.7, 9.098, 9.522], [3.205, 5.77, 0.29], [6.157, 3.142, 5.196], [8.903, 10.014, 2.847], [0.095, 4.527, 7.065], [0.877, 10.262, 8.123], [4.229, 6.378, 8.587], [5.939, 5.944, 6.861], [5.347, 7.524, 4.948], [8.759, 10.103, 8.223], [1.28, 3.764, 4.71], [8.652, 1.005, 6.118], [2.381, 5.315, 6.983], [5.488, 8.219, 10.276], [7.21, 0.97, 3.985], [7.549, 9.179, 5.383], [4.761, 10.212, 4.298], [10.367, 8.084, 7.056], [0.512, 5.168, 2.648]], "Ti": [[0.251, 2.97, 10.251], [6.934, 7.38, 5.814], [8.673, 10.384, 4.626], [0.666, 6.299, 7.494], [4.409, 5.594, 1.662], [8.992, 1.055, 1.951]]}}, "run_times": ["melt and quench on the learned potential PET-MAD-S 1.6 (with VASP's single points, to correct its pressure), 6 runs (99 to 102 atoms): 7,297 to 9,188 s each on 4 vCPUs (AMD EPYC).", "r²SCAN+rVV10 relaxation in VASP, 6 runs (99 to 102 atoms): 855 to 5,421 s each on 16 vCPUs (AMD EPYC, Intel Xeon).", "r²SCAN response to a field in VASP, 4 runs (99 to 102 atoms): 3,549 to 6,876 s each on 16 vCPUs (AMD EPYC).", "r²SCAN+rVV10 force constants in VASP, 4 runs (99 to 102 atoms): 1,127 to 1,415 s each on 16 vCPUs (AMD EPYC).", "r²SCAN+rVV10 elastic constants in VASP, 6 runs (99 to 102 atoms): 1,978 to 4,944 s each on 16 vCPUs (AMD EPYC, Intel Xeon).", "HSE06 levels in VASP, 4 runs (99 to 102 atoms): 301 to 1,466 s each on 16 vCPUs (AMD EPYC).", "r²SCAN optical spectrum in VASP, 4 runs (99 to 102 atoms): 646 to 1,544 s each on 16 vCPUs (AMD EPYC, Intel Xeon).", "r²SCAN response to a field in VASP (again, by damped steps, as the Born charges had missed their sum rule) (99 atoms): 5,058 s on 16 vCPUs (AMD EPYC)."]}